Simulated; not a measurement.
{"formula": "CrRe2O8", "space_group": "C2/m", "property": "altermagnetism and spin splitting", "method": {"name": "r²SCAN+U+rVV10 (U = 1 eV on Cr)", "program": "dft", "known_error": "Its classing of a given order agreed with a second analysis for all 137 antiferromagnets in our tests, so it is as sure as the calculated order and structure."}, "notes": ["These values belong to the calculated collinear order, which may well not be the real one, and another order would have others.", "The values leave out spin–orbit coupling.", "The remaining notes are on the crystal's structure and ground state.", "In our tests on oxides, the gap in r²SCAN with a U missed measured ones by 0.5 eV on average, and was about as often too wide as too narrow.", "r²SCAN+U+rVV10 can choose the wrong magnetic order, or give one to a crystal that really has none.", "With a U, an order of the d orbitals can distort a crystal far more than it really does."], "structure": {"cell": {"a": 9.564, "b": 5.822, "c": 5.292, "beta": 92.17}, "sites": [["Cr", "2a", 0, 0, 0], ["Re", "4i", 0.3411, 0, 0.3117], ["O", "4i", 0.1598, 0, 0.2956], ["O", "4i", 0.3842, 0, 0.6313], ["O", "8j", 0.1091, 0.2435, 0.8316]], "relaxed_in": "r²SCAN+U+rVV10 (U = 1 eV on Cr)", "starting_structure": "a calculated one, made by putting other elements into a structure from the Materials Project or the Crystallography Open Database and relaxing it with the learned potential PET-OMat"}, "values": {"is_altermagnet": false, "largest_spin_moment_within_a_sphere_μB": 2.84}, "ground_state": {"method": "r²SCAN+U+rVV10", "program": "dft", "energy_above_hull_meV_per_atom": 70, "magnetic_order": "antiferromagnetic"}, "notes_on_the_results": {"notes": ["In the calculated order, spins are opposed in all of the Cr–Cr pairs at 5.29 Å and in all at 5.60 Å. The real crystal's pattern can be another.", "It isn't an altermagnet, since a translation takes one spin's atoms to the other's, which makes the two spins' bands the same at every k-point. None of the orders that were searched is one.", "The remaining notes are on the crystal's structure and ground state.", "The crystal's relaxation began in space group P-3m1 with 11 atoms in the primitive cell, and didn't keep that symmetry."]}}